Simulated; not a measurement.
{"formula": "VCrPd", "space_group": "P4/nmm", "property": "optical response and colour of a metal", "method": {"name": "r²SCAN", "program": "dft", "known_error": "In our tests on 21 metals, its reflectance near 633 nm missed the measured one by 4 percentage points in the median, but by 19 to 28 in copper, TiN and AuAl₂, and in an earlier test by 38 in VN."}, "notes": ["The spectrum is that of independent particles, without local fields or spin–orbit coupling. The free electrons' damping isn't calculated, but taken as 0.1 eV. The transitions between bands are smeared by 0.1 eV, and their lifetimes, which would smooth peaks and dips, are left out.", "A reflectance is a flat surface's at normal incidence, and the colour is that of its mirror reflection in daylight. They and ε are means over polarisations. The film is free-standing and has that mean ε, and the sunlight is AM1.5G. The sphere is far smaller than the wavelength, and a value for a range is a mean over photon energy. The dip is the lowest clear local minimum from 390 to 750 nm, and its place is only rough.", "These are the figures of the magnetic order that is given, and can change much with that order. The plasma energy and colour can be far off if the moments are false.", "The lowest plasmon is taken as the first energy at which ε₁ rises through zero with an ε₂ under 2, or under 5 if that zero is sharp. The strongest peak of energy loss can lie far higher. Over 8 eV ε₁ often grazes zero, so the plasmon can be many eV wide, and another zero could have counted. Its energy hasn't been tested against measurement.", "The remaining notes are on the crystal's structure and ground state.", "r²SCAN puts the magnetic metals Cr, Fe and Co too low in energy beside many of their compounds, so one that has been made can seem unstable, most of all where that element is among its competing phases.", "r²SCAN can give a metal moments that are too large, or that the real one lacks, and can choose the wrong order."], "structure": {"origin_choice": 2, "cell": {"a": 2.975, "c": 9.434}, "sites": [["V", "2c", 0.25, 0.25, 0.2392], ["Cr", "2c", 0.25, 0.25, 0.9232], ["Pd", "2c", 0.25, 0.25, 0.6034]], "relaxed_in": "r²SCAN", "starting_structure": "a calculated one from the Alexandria database"}, "values": {"unscreened_plasma_energy_of_free_electrons_eV": 2.26, "least_unscreened_plasma_energy_over_polarisations_eV": 1.62, "polarisation_of_plasmon_and_onset": "across c", "lowest_plasmon_eV": 10.75, "interband_onset_eV": null, "reflectance_percent": {"450 nm": 55, "550 nm": 58, "633 nm": 58, "650 nm": 58}, "permittivity_at_633_nm": {"ε1": 3.2, "ε2": 29}, "dip_in_reflectance": {"wavelength_nm": 490, "reflectance_percent": 53}, "interband_ε2": {"0.5 eV": 94, "0.75 eV": 58, "1 eV": 45, "1.25 eV": 41, "1.5 eV": 39, "2 eV": 29, "3 eV": 23, "5 eV": 9.5}, "colour_CIELAB": {"L*": 80, "a*": 1, "b*": 2, "C*": 3}, "sunlight_absorbed_by_an_opaque_piece_percent": 40, "daylight_through_a_10_nm_film_percent": 17, "width_of_hyperbolic_range_eV": 0.0, "absorption_of_a_small_sphere_in_water_um2_per_um3": {"400 to 700 nm": 10, "700 to 1350 nm": 3.5}, "mean_interband_ε2_from_800_to_2500_nm": 52}, "ground_state": {"method": "r²SCAN", "program": "dft", "energy_above_hull_meV_per_atom": 66, "magnetic_order": "antiferromagnetic"}, "notes_on_the_results": {"notes": ["The free electrons' plasma energy is 2.26 eV (2.5 across c and 1.6 along c). The plasmon is given for light polarised across c, where the crystal conducts best. That polarisation's ε₁ first rises through zero at 0.19 eV, but with an ε₂ of 138 that is too damped to count as a plasmon. The lowest zero that is sharp, or has little loss, is the plasmon at 10.75 eV.", "Up to 8 eV, the mean ε₂ of the transitions between bands has a local peak of 95 at 0.5 eV. For light polarised across c, the ε₂ of the transitions between bands is already over 1 at 0.3 eV, the lowest energy that is looked at, so no onset is given. A clear window, in which it stays under 1 just above the plasmon, is looked for only where the plasmon lies under 5 eV.", "The absorption of a small sphere of it in water has no strong, clear peak between 0.5 and 5 eV, but rises to 52 μm² per μm³ by 5 eV. The sphere's plasmon needs ε₁ near −3.5 and a small ε₂.", "From 2.06 eV to 2.43 eV, ε₁ is negative for one polarisation and positive for another, and that is the widest of several such stretches. But to count as hyperbolic it has to be larger in size than ε₂ in both, and no such range is 0.05 eV wide. Within that stretch it comes nearest at 2.32 eV, where ε is −2.7 + 23i across c and 3.2 + 25i along c."]}, "run_times": {"this_property": ["r²SCAN single point with independent-particle optics (6 atoms, 1,152 k-points, 103 bands, k·p interpolation between the k-points, spin-polarised): 3.0 min on 4 vCPUs (AMD EPYC)."]}}